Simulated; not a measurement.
{"series": "Ions by the loss of OiPr from Al(OiPr)X2, in the gas", "what_changes": "the ligand X", "about": "These values are gathered from the members' own records, and the series may have further members that aren't given here. A pair of members is compared in the methods that have both. The methods disagree on it if two put it in opposite orders, each by more than any stated margin, and it's otherwise too close to tell if one is within that margin. Signs are counted likewise. A percentage is null where the mean size is within the margin. Agreement between methods doesn't show that they're right.", "quantities": [{"quantity": "the threshold at 0 K of dissociative attachment, with the electron on what is lost, in eV", "methods_and_checks": ["A threshold is the least energy that an electron has to bring for the parts at rest, with no barrier or resonance calculated, and a negative one means that the step gives out energy. Single points in PySCF, in a triple-zeta basis with diffuse functions (quadruple zeta for CCSD(T)), on ωB97X-D3(BJ) structures, with a shared spin–orbit shift and, unless the value is vertical, zero-point energy. A member may never have been made. Each ion has the lowest form that any start reached. Other isomers weren't searched for, and may lie lower. Thresholds of attachment aren't checked against measurements."], "members": [{"member": "e⁻ + AlH2(OiPr) → AlH2 + OiPr⁻ (X = H)", "ωB97M-V": 3.32, "PBE0-D3(BJ)": 3.1, "r²SCAN-D4": 3.06, "B2GP-PLYP-D3(BJ)": 3.27, "CCSD(T)": 3.27}, {"member": "e⁻ + AlMe2(OiPr) → AlMe2 + OiPr⁻ (X = Me)", "ωB97M-V": 3.41, "PBE0-D3(BJ)": 3.17, "r²SCAN-D4": 3.13, "B2GP-PLYP-D3(BJ)": 3.33, "CCSD(T)": 3.36}, {"member": "e⁻ + AlCl2(OiPr) → AlCl2 + OiPr⁻ (X = Cl)", "ωB97M-V": 3.22, "PBE0-D3(BJ)": 3.0, "r²SCAN-D4": 2.95, "B2GP-PLYP-D3(BJ)": 3.16, "CCSD(T)": 3.19}], "agreement": {"margin": 0.05, "all methods": {"on_each_member's_sign": {"agree": 3, "disagree": 0}, "on_each_pair's_order": {"agree": 3, "disagree": 0}}, "PBE0-D3(BJ) against ωB97M-V": {"on_each_member's_sign": {"agree": 3, "disagree": 0}, "on_each_pair's_order": {"agree": 3, "disagree": 0}, "mean_difference": -0.227, "mean_absolute_difference_as_percent_of_the_mean_size": 6.8, "mean_absolute_difference_in_changes_between_members_as_percent_of_their_mean_size": 10.5}, "r²SCAN-D4 against ωB97M-V": {"on_each_member's_sign": {"agree": 3, "disagree": 0}, "on_each_pair's_order": {"agree": 3, "disagree": 0}, "mean_difference": -0.27, "mean_absolute_difference_as_percent_of_the_mean_size": 8.1, "mean_absolute_difference_in_changes_between_members_as_percent_of_their_mean_size": 10.5}, "B2GP-PLYP-D3(BJ) against ωB97M-V": {"on_each_member's_sign": {"agree": 3, "disagree": 0}, "on_each_pair's_order": {"agree": 3, "disagree": 0}, "mean_difference": -0.0633, "mean_absolute_difference_as_percent_of_the_mean_size": 1.9, "mean_absolute_difference_in_changes_between_members_as_percent_of_their_mean_size": 15.8}, "CCSD(T) against ωB97M-V": {"on_each_member's_sign": {"agree": 3, "disagree": 0}, "on_each_pair's_order": {"agree": 3, "disagree": 0}, "mean_difference": -0.0433, "mean_absolute_difference_as_percent_of_the_mean_size": 1.3, "mean_absolute_difference_in_changes_between_members_as_percent_of_their_mean_size": 10.5}}}, {"quantity": "the threshold at 0 K of dissociative ionisation, in eV", "methods_and_checks": ["A threshold is the least energy that an electron has to bring for the parts at rest, with no barrier or resonance calculated, and a negative one means that the step gives out energy. Single points in PySCF, in a triple-zeta basis with diffuse functions (quadruple zeta for CCSD(T)), on ωB97X-D3(BJ) structures, with a shared spin–orbit shift and, unless the value is vertical, zero-point energy. A member may never have been made. Each ion has the lowest form that any start reached. Other isomers weren't searched for, and may lie lower. The check that follows covers only the members that are marked as within it. On 16 measured thresholds of dissociative ionisation (of halomethanes, three hydrides and three carbonyls), ωB97M-V is off by a mean of 0.25 eV (2.1%), which passes the limit of 3% that was set beforehand, as do its trends."], "members": [{"member": "e⁻ + AlH2(OiPr) → AlH2⁺ + OiPr + 2 e⁻ (X = H)", "ωB97M-V": 12.01, "PBE0-D3(BJ)": 11.94, "r²SCAN-D4": 12.01, "B2GP-PLYP-D3(BJ)": 12.1, "CCSD(T)": 12.19}, {"member": "e⁻ + AlMe2(OiPr) → AlMe2⁺ + OiPr + 2 e⁻ (X = Me)", "ωB97M-V": 11.13, "PBE0-D3(BJ)": 11.0, "r²SCAN-D4": 11.06, "B2GP-PLYP-D3(BJ)": 11.21, "CCSD(T)": 11.35}, {"member": "e⁻ + AlCl2(OiPr) → AlCl2⁺ + OiPr + 2 e⁻ (X = Cl)", "ωB97M-V": 12.67, "PBE0-D3(BJ)": 12.57, "r²SCAN-D4": 12.58, "B2GP-PLYP-D3(BJ)": 12.75, "CCSD(T)": 12.84}], "agreement": {"margin": 0.05, "all methods": {"on_each_member's_sign": {"agree": 3, "disagree": 0}, "on_each_pair's_order": {"agree": 3, "disagree": 0}}, "PBE0-D3(BJ) against ωB97M-V": {"on_each_member's_sign": {"agree": 3, "disagree": 0}, "on_each_pair's_order": {"agree": 3, "disagree": 0}, "mean_difference": -0.1, "mean_absolute_difference_as_percent_of_the_mean_size": 0.8, "mean_absolute_difference_in_changes_between_members_as_percent_of_their_mean_size": 3.9}, "r²SCAN-D4 against ωB97M-V": {"on_each_member's_sign": {"agree": 3, "disagree": 0}, "on_each_pair's_order": {"agree": 3, "disagree": 0}, "mean_difference": -0.0533, "mean_absolute_difference_as_percent_of_the_mean_size": 0.4, "mean_absolute_difference_in_changes_between_members_as_percent_of_their_mean_size": 5.8}, "B2GP-PLYP-D3(BJ) against ωB97M-V": {"on_each_member's_sign": {"agree": 3, "disagree": 0}, "on_each_pair's_order": {"agree": 3, "disagree": 0}, "mean_difference": 0.0833, "mean_absolute_difference_as_percent_of_the_mean_size": 0.7, "mean_absolute_difference_in_changes_between_members_as_percent_of_their_mean_size": 0.6}, "CCSD(T) against ωB97M-V": {"on_each_member's_sign": {"agree": 3, "disagree": 0}, "on_each_pair's_order": {"agree": 3, "disagree": 0}, "mean_difference": 0.19, "mean_absolute_difference_as_percent_of_the_mean_size": 1.6, "mean_absolute_difference_in_changes_between_members_as_percent_of_their_mean_size": 3.2}}}, {"quantity": "the threshold at 0 K of dissociative attachment, with the electron on what remains, in eV", "methods_and_checks": ["A threshold is the least energy that an electron has to bring for the parts at rest, with no barrier or resonance calculated, and a negative one means that the step gives out energy. Single points in PySCF, in a triple-zeta basis with diffuse functions (quadruple zeta for CCSD(T)), on ωB97X-D3(BJ) structures, with a shared spin–orbit shift and, unless the value is vertical, zero-point energy. A member may never have been made. Each ion has the lowest form that any start reached. Other isomers weren't searched for, and may lie lower. Thresholds of attachment aren't checked against measurements."], "members": [{"member": "e⁻ + AlH2(OiPr) → AlH2⁻ + OiPr (X = H)", "ωB97M-V": 3.93, "PBE0-D3(BJ)": 3.73, "r²SCAN-D4": 3.8, "B2GP-PLYP-D3(BJ)": 4.12, "CCSD(T)": 3.98}, {"member": "e⁻ + AlMe2(OiPr) → AlMe2⁻ + OiPr (X = Me)", "ωB97M-V": 4.21, "PBE0-D3(BJ)": 4.02, "r²SCAN-D4": 4.08, "B2GP-PLYP-D3(BJ)": 4.31, "CCSD(T)": 4.2}, {"member": "e⁻ + AlCl2(OiPr) → AlCl2⁻ + OiPr (X = Cl)", "ωB97M-V": 2.51, "PBE0-D3(BJ)": 2.4, "r²SCAN-D4": 2.54, "B2GP-PLYP-D3(BJ)": 2.69, "CCSD(T)": 2.67}], "agreement": {"margin": 0.05, "all methods": {"on_each_member's_sign": {"agree": 3, "disagree": 0}, "on_each_pair's_order": {"agree": 3, "disagree": 0}}, "PBE0-D3(BJ) against ωB97M-V": {"on_each_member's_sign": {"agree": 3, "disagree": 0}, "on_each_pair's_order": {"agree": 3, "disagree": 0}, "mean_difference": -0.167, "mean_absolute_difference_as_percent_of_the_mean_size": 4.7, "mean_absolute_difference_in_changes_between_members_as_percent_of_their_mean_size": 5.3}, "r²SCAN-D4 against ωB97M-V": {"on_each_member's_sign": {"agree": 3, "disagree": 0}, "on_each_pair's_order": {"agree": 3, "disagree": 0}, "mean_difference": -0.0767, "mean_absolute_difference_as_percent_of_the_mean_size": 2.7, "mean_absolute_difference_in_changes_between_members_as_percent_of_their_mean_size": 9.4}, "B2GP-PLYP-D3(BJ) against ωB97M-V": {"on_each_member's_sign": {"agree": 3, "disagree": 0}, "on_each_pair's_order": {"agree": 3, "disagree": 0}, "mean_difference": 0.157, "mean_absolute_difference_as_percent_of_the_mean_size": 4.4, "mean_absolute_difference_in_changes_between_members_as_percent_of_their_mean_size": 5.3}, "CCSD(T) against ωB97M-V": {"on_each_member's_sign": {"agree": 3, "disagree": 0}, "on_each_pair's_order": {"agree": 3, "disagree": 0}, "mean_difference": 0.0667, "mean_absolute_difference_as_percent_of_the_mean_size": 2.1, "mean_absolute_difference_in_changes_between_members_as_percent_of_their_mean_size": 10.0}}}]}